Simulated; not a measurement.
{"formula": "TaNbGe", "space_group": "Pnma", "property": "relaxed structure and formation energy", "method": {"name": "r²SCAN", "program": "dft", "known_error": "On alloys and other crystals with few anions or none in our tests, it missed measured formation enthalpies by 0.05 eV per atom and volumes by 1.5% on average. Its competing phases and elements may have used any of our builds. Put on one zero, their energies agreed within 0.13 meV per atom in nine of ten, but about one magnetic run in fifty ended in another state."}, "notes": ["A learned potential took the relaxation's first steps, and DFT finished it. No distortion of lower symmetry was looked for, except any that an order of spins or orbitals brings, so the crystal may be unstable against one.", "The values with spin–orbit coupling rest on a further run, with no atom moved. All the others leave it out.", "The hull is built from a list of measured and predicted phases of these elements, in the same method. Most of those were relaxed by a learned potential and then loosely by DFT, which in a few left the potential's cell as it was.", "In our tests the cohesive energies of 22 transition metals missed by 0.4 eV per atom on average, and a compound carries its elements' errors in proportion.", "The states at the Fermi level are averaged over about 0.1 eV.", "The formation energy is relative to bcc Ta, bcc Nb and diamond Ge.", "Our list of phases has no other structure of this formula, so none was compared."], "structure": {"cell": {"a": 6.799, "b": 3.543, "c": 8.478}, "sites": [["Ta", "4c", 0.1383, 0.25, 0.0633], ["Nb", "4c", 0.0467, 0.25, 0.6725], ["Ge", "4c", 0.2464, 0.25, 0.3603]], "relaxed_in": "r²SCAN", "before_relaxation": {"source": "a guess, made by putting other elements into another crystal's structure, and relaxing or resizing it with learned potentials", "space_group": "Pnma", "cell": {"a": 6.838, "b": 3.52, "c": 8.432}, "sites": [["Ta", "4c", 0.1365, 0.25, 0.0638], ["Nb", "4c", 0.0482, 0.25, 0.6697], ["Ge", "4c", 0.2454, 0.25, 0.3613]]}}, "values": {"formation_energy_eV_per_atom": -0.469, "energy_above_hull_meV_per_atom": 0, "cohesive_energy_eV_per_atom": 6.56, "band_gap_eV": 0.0, "states_at_fermi_level_per_eV_per_atom": 0.34, "unenhanced_sommerfeld_coefficient_mJ_per_K2_per_mol_of_atoms": 0.79, "density_g_per_cm3": 11.27, "volume_Å3_per_atom": 17.02, "magnetic_order": "none", "formation_energy_with_spin_orbit_eV_per_atom": -0.475, "band_gap_with_spin_orbit_eV": 0.0, "states_at_fermi_level_with_spin_orbit_per_eV_per_atom": 0.31, "dimensions_of_bonding": 3, "is_polar": false, "nearest_neighbours_Å": {"Ta–Ge": 2.59, "Nb–Ge": 2.68}, "neighbours": {"Ta": "4 Ge (2 at 2.59, 1 at 2.62 and 1 at 2.74 Å), 4 Ta (2 at 2.80 and 2 at 3.54 Å) and 6 Nb at 2.93 to 3.42 Å", "Nb": "5 Ge (2 at 2.68, 2 at 2.77 and 1 at 2.97 Å), 6 Ta at 2.93 to 3.42 Å and 6 Nb (2 at 3.48, 2 at 3.54 and 2 at 3.64 Å)", "Ge": "4 Ta (2 at 2.59, 1 at 2.62 and 1 at 2.74 Å) and 5 Nb (2 at 2.68, 2 at 2.77 and 1 at 2.97 Å)"}, "shortest_distances_of_other_pairs_Å": {"Ge–Ge": 3.54}, "lowest_mixture_of_other_formulas": [{"formula": "Nb5Ge3", "space_group": "I4/mcm", "share_of_atoms": 0.533, "formation_energy_eV_per_atom": -0.555, "structure_is_from": "Alexandria"}, {"formula": "Ta3Ge", "space_group": "P4_2/n", "share_of_atoms": 0.333, "formation_energy_eV_per_atom": -0.329, "structure_is_from": "the Materials Project"}, {"formula": "Ta5Ge3", "space_group": "I4/mcm", "share_of_atoms": 0.133, "formation_energy_eV_per_atom": -0.418, "structure_is_from": "our own calculations"}], "energy_above_that_mixture_meV_per_atom": -8}, "notes_on_the_results": {"notes": ["The relaxed crystal is itself among the listed phases, one built by analogy with a form of NbPtGe.", "No lower state came from starting with parallel spins."]}, "run_times": {"relaxation_and_ground_state": ["The learned potential PET-MAD, first guess at the structure, which DFT may not use (12 atoms): 12 s on 4 vCPUs (AMD EPYC).", "r²SCAN single point, 5 runs (12 atoms): from 11 s (168 k-points, light settings) to 23 s (400 k-points) on 4 vCPUs (AMD EPYC), summing to 87 s.", "r²SCAN relaxation (12 atoms, 192 k-points, 7 steps): 13 s on 16 vCPUs (AMD EPYC).", "r²SCAN single point with band energies (12 atoms, 240 k-points, bands at 191 k-points): 14 s on 16 vCPUs (AMD EPYC).", "r²SCAN single point with density of states (12 atoms, 108 k-points, 864-point k-mesh for the density of states): 13 s on 16 vCPUs (AMD EPYC).", "r²SCAN+SOC single point with density of states (12 atoms, 108 k-points, 864-point k-mesh for the density of states): 30 s on 16 vCPUs (AMD EPYC).", "Together these used 25 vCPU-minutes."]}}